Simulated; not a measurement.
{"formula": "W2MoSe2S4", "space_group": "P-6m2", "property": "point defect", "of": {"defect": "Mo vacancy"}, "method": {"name": "DD-RSH-CAM supercell at one k-point, with the atoms held where r²SCAN+rVV10 left them after a search in PBEsol, and corrected for its size", "program": "VASP 6.6.1, with our DFT code for the band gap and the permittivities, and pydefect 0.10.1 for the correction"}, "notes": ["Charges from +2 to −4 were calculated, in a supercell of 81 atoms whose images lie 9.6 Å apart. There, at one mean-value k-point, away from Γ, VASP relaxed 35 defect structures with PBEsol, and then, with r²SCAN+rVV10, the best at each charge that the defect held. A relaxation stops, often at its first step in the second functional, once it is predicted to gain under 4 meV more in the first or 8 meV in the second, and that gain is counted. One that runs out of steps may have up to 50 meV left. The size correction (after Kumagai and Oba) uses a static permittivity of 5.1 to 14.0 by axis.", "Each charge's spin was chosen at a k-point that splits degenerate levels, and in PBEsol unless another came close there, so a higher one may be the true one.", "The remaining notes are on the crystal's structure and ground state.", "The gap in r²SCAN+rVV10 is typically 20 to 30% too narrow, by our tests."], "caution": "Some of these results are doubtful; see the notes after them.", "values": {"host_band_gap_eV": 1.56, "stable_charges": null, "transition_levels": [{"charges": "0/-1", "above_valence_band_eV": 1.0, "below_conduction_band_eV": 0.56}, {"charges": "-1/-2", "above_valence_band_eV": null, "below_conduction_band_eV": null}]}, "structure": {"cell": {"a": 3.21, "c": 19.655}, "sites": [["W", "2g", 0, 0, 0.327], ["Mo", "1c", "1/3", "2/3", 0], ["Se", "2g", 0, 0, 0.086], ["S", "2h", "1/3", "2/3", 0.2481], ["S", "2h", "1/3", "2/3", 0.4058]], "relaxed_in": "r²SCAN+rVV10", "starting_structure": "a calculated one from the Alexandria database"}, "ground_state": {"method": "r²SCAN+rVV10", "program": "our DFT code", "energy_above_hull_meV_per_atom": 20, "magnetic_order": "none"}, "notes_on_the_results": {"notes": ["VASP then ran DD-RSH-CAM on three of the defect's structures and on the perfect cell, with the atoms held. Those are the states that were stable in r²SCAN or might become so, and the hybrid hasn't tested any other charge. The valence-band top is the perfect cell's highest level, moved by r²SCAN's step from its k-point to the true top, and the gap of 1.6 eV is DD-RSH-CAM's by our DFT code. These values leave out spin–orbit coupling, which narrows the ground state's gap by 0.05 eV. DD-RSH-CAM's share of exact exchange falls from 100% at short range to 9% at long range, which is the inverse of the crystal's electronic permittivity, and is half way between at 0.4 Å. Where a band edge is made of d levels whose shell isn't full, DD-RSH-CAM's gap can be far too wide: by 1 to 3 eV in the monoxides from MnO to NiO (Liu et al., 2020, J. Phys.: Condens. Matter 32, 015502). In our tests it is 0.7 eV too wide in TiO₂, whose shell is empty, and in LiCoO₂, whose cobalt has no moment, it is 6.5 eV where HSE06 gives 4.2.", "A carrier is widely spread in the hybrid. In so small a cell its exchange with itself and the size correction then make its level too deep, so that isn't settled.", "As the Fermi level rises through the gap, the defect's charge seems to go from 0 to −1, then −2. (0/−1) lies 1.00 eV above the valence-band top and 0.56 eV below the conduction-band bottom. (−1/−2) isn't settled, and came out 1.44 eV above the valence-band top and 0.12 eV below the conduction-band bottom. No positive state was found to be stable in the gap.", "Counting from the valence-band top, the study from r²SCAN+rVV10's energies, in HSE06's gap of 1.5 eV, has (0/−1) at 0.81 eV. That puts (0/−1) 0.67 eV below HSE06's conduction-band bottom.", "At a charge of −2, its 6 nearest Se (at first 2.51 Å away) move by up to 0.2 Å outwards and 0.3 Å inwards. At a charge of −1, with three unpaired electrons and 77% of the atoms' spin on four Mo and three Se, its 6 nearest Se (at first 2.51 Å away) move by up to 0.1 Å outwards and 0.2 Å inwards. At a charge of 0, its 6 nearest Se (at first 2.51 Å away) move by up to 0.1 Å outwards and 0.3 Å inwards.", "At a charge of −2 a carrier has a wide orbital, which in so small a cell gains up to 0.14 eV too much by exchange with itself, so it may be bound that much less.", "At a charge of −2 or above, the vacancy's holes can bond the anions around it in many ways. So further starting structures brought those anions together, or moved one towards the empty site. The most promising new structures, if any, were also relaxed in r²SCAN+rVV10, and count where it finds them clearly lower. A still lower one isn't ruled out. That near the conduction-band bottom, and at so high a charge, (−1/−2) may not lie in the gap at all, given the error of the correction for the cell's size. Not every starting structure settled in the search for a distortion that traps a hole at a charge of −2, so a lower state at a charge of −1 may have been missed.", "In r²SCAN another spin lay about as low at a charge of 0 and −1. The hybrid wasn't run with that spin, so such a charge may be more stable than it seems here."], "on_the_method": {"known_error": "This sort of defect wasn't checked systematically, but donors' levels deeper than 0.1 eV were 0.4 eV from measured ones on average, and anion vacancies' 0.2 eV."}}, "run_times": {"this_property": ["Our DFT code, r²SCAN DFPT permittivity and Born charges with their ground state (9 atoms, 200 k-points, further k-points of its own for the field's response): 25 s on 16 vCPUs (AMD EPYC).", "Our DFT code, RPA@r²SCAN dielectric matrix at one q-point with its ground state (9 atoms, 9 k-points, 732 empty bands, 150 eV screening cutoff): 23 s on 16 vCPUs (Intel Xeon).", "Our DFT code, DD-RSH-CAM single point (9 atoms, 162 k-points): 38 s on 16 vCPUs (AMD EPYC).", "Our DFT code, DD-RSH-CAM's screened stand-in single point with band energies (9 atoms, 162 k-points, bands at 1 k-point): 2.7 min on 16 vCPUs (Intel Xeon).", "Our DFT code, r²SCAN single point, 2 runs (9 atoms): 16 s (98 k-points) and 18 s (288 k-points) on 4 vCPUs (AMD EPYC).", "Our DFT code, r²SCAN single point with band energies, 3 runs (9 atoms, 98 k-points): from 13 s (bands at 28 k-points) to 22 s (bands at 67 k-points) on 4 vCPUs (AMD EPYC), summing to 48 s.", "Our DFT code, HSE06 single point with band energies (9 atoms, 162 k-points, bands at 1 k-point): 62 s on 16 vCPUs (Intel Xeon).", "Our DFT code, r²SCAN single point with band energies (9 atoms, 162 k-points, bands at 4 k-points): 8 s on 4 vCPUs (Intel Xeon).", "Our DFT code, r²SCAN DFPT Γ-point phonons, permittivity and Born charges with their ground state (9 atoms, 200 k-points, further k-points of its own for the field's response): 52 s on 16 vCPUs (Intel Xeon).", "pydefect, finite-size charge corrections, 32 runs: 2 to 4 s each on 4 vCPUs, summing to 89 s.", "Its runs, timed or not, include those on the perfect crystal, and the semilocal search for the defect's structures."]}}